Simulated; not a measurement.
{"formula": "SrAl4S7", "space_group": "Pmn2_1", "property": "electronic permittivity and Born charges", "method": {"name": "HSE06 perturbation theory, with the ions held, on the structure from r²SCAN", "program": "dft", "known_error": "In our tests of HSE06 on 19 crystals without moments, the electronic permittivity was typically 2% from the measured one, and at worst 35% too low."}, "notes": ["The indices and the reflectance, at normal incidence, hold well below the gap and above the vibrations, and the polarisability is by Clausius and Mossotti's relation. A single permittivity is a mean over directions, and the single index and the reflectance follow from the mean electronic permittivity. The principal indices are listed lowest first, and the birefringence is their spread.", "Tensors have x along a and y in the plane of a and b, and a Born tensor is that of the atom at its site's listed position, with a row for each direction of the field. An element's sites are numbered in the structure's order.", "The structure's stability wasn't tested in HSE06.", "The remaining notes are on the crystal's structure and ground state.", "The gap in r²SCAN is typically 20 to 30% too narrow, by our tests."], "caution": "Some of these results are doubtful; see the notes after them.", "values": {"electronic_permittivity": 4.29, "refractive_index": 2.07, "principal_refractive_indices": [2.065, 2.069, 2.081], "birefringence": 0.016, "reflectance_below_the_gap": 0.122, "electronic_polarisability_Å3_per_formula_unit": 34.7, "electronic_permittivity_tensor": [[4.33, 0, 0], [0, 4.28, 0], [0, 0, 4.26]], "born_charges_e": [{"site": "Sr", "mean": 2.72, "tensor": [[2.88, 0, 0], [0, 2.67, 0.13], [0, 0.09, 2.6]]}, {"site": "Al1", "mean": 2.53, "tensor": [[2.51, -0.38, -0.3], [0.16, 2.69, -0.21], [0.28, 0.07, 2.4]]}, {"site": "Al2", "mean": 2.51, "tensor": [[2.5, 0.13, -0.23], [-0.37, 2.32, 0.08], [0.44, -0.16, 2.7]]}, {"site": "S1", "mean": -1.84, "tensor": [[-2.49, 0, 0], [0, -1.49, -0.07], [0, -0.19, -1.55]]}, {"site": "S2", "mean": -1.82, "tensor": [[-1.78, 0.37, 0.04], [0.45, -2.3, 0.03], [-0.06, 0.07, -1.37]]}, {"site": "S3", "mean": -1.82, "tensor": [[-1.89, -0.06, 0.49], [-0.17, -1.47, 0.29], [0.49, 0.21, -2.09]]}, {"site": "S4", "mean": -1.85, "tensor": [[-1.54, -0.46, -0.32], [-0.35, -1.84, 0.22], [-0.43, 0.12, -2.16]]}]}, "structure": {"cell": {"a": 14.989, "b": 6.253, "c": 5.93}, "sites": [["Sr", "2a", 0, 0.1087, 0], ["Al", "4b", 0.1196, 0.662, 0.3215], ["Al", "4b", 0.248, 0.1774, 0.3348], ["S", "2a", 0, 0.8427, 0.4415], ["S", "4b", 0.1164, 0.3177, 0.4188], ["S", "4b", 0.1196, 0.7047, 0.9458], ["S", "4b", 0.248, 0.826, 0.4465]], "relaxed_in": "r²SCAN", "starting_structure": "a calculated one from the Alexandria database"}, "ground_state": {"method": "r²SCAN", "program": "dft", "energy_above_hull_meV_per_atom": 42, "magnetic_order": "none"}, "notes_on_the_results": {"notes": ["Those differ slightly, which adds to the error of any difference between the runs, and can by itself fail a check.", "The field's k-mesh was a little too coarse. So HSE06's response is corrected by two thirds of the change that r²SCAN shows from that mesh to a converged one, since HSE06's electronic permittivity changed by about that share in our tests. Uncorrected, the mean electronic permittivity is 4.26."]}, "run_times": {"this_property": ["HSE06 single point (24 atoms, 9 k-points): 16 s on 16 vCPUs (Intel Xeon).", "HSE06 DFPT permittivity and Born charges with their ground state (24 atoms, 9 k-points): 7.8 min on 32 vCPUs (Intel Xeon).", "r²SCAN DFPT permittivity and Born charges with their ground state (24 atoms, 9 k-points): 29 s on 16 vCPUs (AMD EPYC).", "r²SCAN DFPT permittivity and Born charges with their ground state (24 atoms, 18 k-points, further k-points of its own for the field's response): 28 s on 16 vCPUs (AMD EPYC).", "Together these used 4.5 vCPU-hours."]}}